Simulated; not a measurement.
{"formula": "La6CoSn2", "space_group": "Fm-3m", "property": "Mössbauer parameters", "of": {"nucleus": "119Sn"}, "method": {"name": "r²SCAN", "program": "dft", "known_error": "In our tests its isomer shifts missed 27 measured ones by 0.12 mm/s on average, and its splittings were typically a quarter off, and too large for tin(II)."}, "notes": ["The parameters are for atoms at rest. Velocities are for the γ ray of 23.87 keV.", "The isomer shift is against CaSnO₃ or SnO₂, from the density at the nucleus by a straight line that is fitted to the measured shifts of 27 sites. How well it ranks similar crystals hasn't been tested.", "The values leave out spin–orbit coupling.", "The remaining notes are on the crystal's structure and ground state.", "r²SCAN puts the magnetic metals Cr, Fe and Co too low in energy beside many of their compounds, so one that has been made can seem unstable, most of all where that element is among its competing phases."], "structure": {"cell": {"a": 10.367}, "sites": [["La", "24e", 0.2526, 0, 0], ["Co", "4a", 0, 0, 0], ["Sn", "8c", 0.25, 0.25, 0.25]], "relaxed_in": "r²SCAN", "starting_structure": "a calculated one from the Alexandria database"}, "values": {"sites": {"Sn": {"isomer_shift_mm_per_s": 1.78, "quadrupole_splitting_mm_per_s": 0}}}, "ground_state": {"method": "r²SCAN", "program": "dft", "energy_above_hull_meV_per_atom": 10, "magnetic_order": "none"}, "notes_on_the_results": {"notes": ["By Löwdin's projections, Sn's valence shell holds 1.42 s and 3.13 p electrons. These counts move charge from anions to cations, so they compare only between sites with like neighbours, and to about 0.03 electron. In a few test crystals an s electron was worth about +3.6 mm/s of shift, and a p electron −0.4."]}, "run_times": {"this_property": ["r²SCAN single point with electric field gradients, 2 runs (9 atoms): 20 s (9×9×9 k-mesh) and 29 s (11×11×11 k-mesh) on 4 vCPUs (AMD EPYC).", "r²SCAN single point (9 atoms, 7×7×7 k-mesh): 15 s on 4 vCPUs (AMD EPYC).", "Together these used 4.3 vCPU-minutes."]}}